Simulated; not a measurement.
{"formula": "HfAlSi", "space_group": "Cmcm", "property": "relaxed structure and formation energy", "method": {"name": "r²SCAN", "program": "dft", "known_error": "On alloys and other crystals with few anions or none in our tests, it missed measured formation enthalpies by 0.05 eV per atom and volumes by 1.5% on average. Its competing phases and elements may have used any of our builds. Put on one zero, their energies agreed within 0.13 meV per atom in nine of ten, but about one magnetic run in fifty ended in another state."}, "notes": ["A learned potential took the relaxation's first steps, and DFT finished it. No distortion of lower symmetry was looked for, except any that an order of spins or orbitals brings, so the crystal may be unstable against one.", "The values with spin–orbit coupling rest on a further run, with no atom moved. All the others leave it out.", "The hull is built from a list of measured and predicted phases of these elements, in the same method. Most of those were relaxed by a learned potential and then loosely by DFT, which in a few left the potential's cell as it was.", "In our tests the cohesive energies of 22 transition metals missed by 0.4 eV per atom on average, and a compound carries its elements' errors in proportion.", "The states at the Fermi level are averaged over about 0.1 eV.", "The formation energy is relative to hcp Hf, fcc Al and diamond Si.", "Our list of phases has no other structure of this formula, so none was compared."], "values": {"formation_energy_eV_per_atom": -0.488, "energy_above_hull_meV_per_atom": 88, "cohesive_energy_eV_per_atom": 5.36, "band_gap_eV": 0.0, "states_at_fermi_level_per_eV_per_atom": 0.4, "unenhanced_sommerfeld_coefficient_mJ_per_K2_per_mol_of_atoms": 0.95, "density_g_per_cm3": 7.65, "volume_Å3_per_atom": 16.91, "magnetic_order": "none", "formation_energy_with_spin_orbit_eV_per_atom": -0.49, "band_gap_with_spin_orbit_eV": 0.0, "states_at_fermi_level_with_spin_orbit_per_eV_per_atom": 0.41, "dimensions_of_bonding": 3, "is_polar": false, "nearest_neighbours_Å": {"Si–Si": 2.61, "Al–Al": 2.68, "Hf–Si": 2.71}, "neighbours": {"Hf": "6 Si (4 at 2.71 and 2 at 2.93 Å), 4 Al (2 at 2.92 and 2 at 2.95 Å) and 2 Hf at 3.20 Å [distorted cuboctahedron]", "Al": "4 Al at 2.68 Å and 4 Hf (2 at 2.92 and 2 at 2.95 Å)", "Si": "2 Si at 2.61 Å and 6 Hf (4 at 2.71 and 2 at 2.93 Å)"}, "shortest_distances_of_other_pairs_Å": {"Al–Si": 3.22}, "lowest_mixture_of_other_formulas": [{"formula": "HfAl3", "space_group": "I4/mmm", "share_of_atoms": 0.444, "formation_energy_eV_per_atom": -0.439, "structure_is_from": "the Materials Project"}, {"formula": "HfSi", "space_group": "Pnma", "share_of_atoms": 0.444, "formation_energy_eV_per_atom": -0.857, "structure_is_from": "the Materials Project"}, {"formula": "Si", "share_of_atoms": 0.111}], "energy_above_that_mixture_meV_per_atom": 88}, "structure": {"cell": {"a": 3.841, "b": 14.154, "c": 3.732}, "sites": [["Hf", "4c", 0, 0.0917, 0.25], ["Al", "4c", 0, 0.7499, 0.25], ["Si", "4c", 0, 0.4357, 0.25]], "relaxed_in": "r²SCAN", "before_relaxation": {"source": "a calculated one from the Alexandria database", "space_group": "Cmcm", "cell": {"a": 3.825, "b": 14.257, "c": 3.779}, "sites": [["Hf", "4c", 0, 0.0918, 0.25], ["Al", "4c", 0, 0.7511, 0.25], ["Si", "4c", 0, 0.4348, 0.25]]}}, "notes_on_the_results": {"notes": ["No lower state came from starting with parallel or opposed spins."]}, "run_times": {"relaxation_and_ground_state": ["The learned potential PET-MAD, first guess at the structure, which DFT may not use (6 atoms): 14 s on 4 vCPUs (AMD EPYC).", "r²SCAN single point, 9 runs: from 6 s (6 atoms, 320 k-points, light settings) to 14 s (6 atoms, 320 k-points, spin-polarised, light settings) on 4 vCPUs (AMD EPYC), summing to 93 s.", "r²SCAN single point, 3 runs (12 atoms, spin-polarised, light settings): from 8 s (168 k-points) to 9 s (160 k-points) on 16 vCPUs (AMD EPYC), summing to 26 s.", "r²SCAN relaxation (6 atoms, 384 k-points, 6 steps): 16 s on 4 vCPUs (AMD EPYC).", "r²SCAN relaxation (6 atoms, 972 k-points, 6 steps): 11 s on 16 vCPUs (AMD EPYC).", "r²SCAN single point with band energies (6 atoms, 448 k-points, bands at 351 k-points): 6 s on 16 vCPUs (AMD EPYC).", "r²SCAN single point with density of states (6 atoms, 160 k-points, 1,280-point k-mesh for the density of states): 13 s on 4 vCPUs (AMD EPYC).", "r²SCAN+SOC single point with density of states (6 atoms, 160 k-points, 1,280-point k-mesh for the density of states): 19 s on 16 vCPUs (AMD EPYC).", "Together these used 26 vCPU-minutes."]}}